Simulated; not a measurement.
{"formula": "CaAlTaO5", "space_group": "C2/c", "property": "point defect", "of": {"defect": "F on O's site", "site": ["O", "4e", 0, 0.0744, 0.25]}, "method": {"name": "r²SCAN supercell at one k-point, searched from several starting structures in PBEsol, corrected for its size, and set against HSE06's band edges", "program": "VASP 6.6.1, with our DFT code for the band edges and the permittivity, and pydefect 0.10.1 for the correction"}, "notes": ["Only the nearest neighbours are listed, so longer bonds may be left out. In such a compound of Ta, HSE06's gap may be too wide as well as too narrow, and the levels' depths err with it. The edges' error also passes into the formation energies of charged states, and of those with a shallow or localised carrier.", "The remaining notes are on the crystal's structure and ground state.", "In a wide-gap oxide of Ti, V, Nb, Ta, Mo or W, the gap in r²SCAN is typically 0 to 15% below the measured edge of absorption, by our tests."], "caution": "Some of these results are doubtful; see the notes after them.", "values": {"host_band_gap_eV": 5.54, "stable_charges": [1, 0], "further_charges_may_be_stable": true, "transition_levels": [{"charges": "+1/0", "above_valence_band_eV": 4.72, "below_conduction_band_eV": 0.82, "kind": "electron localised at the defect"}], "formation_energy_with_fermi_level_at_valence_band_top_eV": {"+1": -3.56, "0": 1.16, "-1": 7.17}, "formation_energy_with_fermi_level_in_mid_gap_eV": -0.79, "growth_for_these_energies": {"favours_the_defect": "most", "chemical_potentials_from_elements_at_0_K_eV": {"F": -5.1, "O": -4.51}, "in_equilibrium_with": ["the phases into which the crystal would decompose, in its place", "elemental Ta", "solid Al₂O₃ from the Materials Project", "solid CaTa₂O₆ from the Materials Project", "solid Ca₂AlTaO₆ from OQMD", "solid CaF₂ from the Materials Project"]}, "unpaired_electrons": {"+1": 0, "0": 1}, "capture_of_a_carrier": {"charge_before": 0, "captures": "hole", "zero_phonon_line_eV": 4.72, "relaxation_energy_eV": 1.19, "mean_phonon_energy_meV": 80, "huang_rhys_factor": null, "classical_barrier_to_nonradiative_capture_eV": 2.63, "emission_peak_if_radiative_eV": 3.54, "emission_width_at_300_K_eV": 0.76}}, "structure": {"cell": {"a": 6.719, "b": 8.939, "c": 7.368, "beta": 114.4}, "sites": [["Ca", "4e", 0, 0.3325, 0.25], ["Al", "4e", 0, 0.6835, 0.25], ["Ta", "4a", 0, 0, 0], ["O", "4e", 0, 0.0744, 0.25], ["O", "8f", 0.1037, 0.2038, 0.6128], ["O", "8f", 0.1913, 0.4419, 0.9127]], "relaxed_in": "r²SCAN", "starting_structure": "a calculated one from the Materials Project"}, "ground_state": {"method": "r²SCAN", "program": "our DFT code", "energy_above_hull_meV_per_atom": 7, "magnetic_order": "none"}, "notes_on_the_results": {"notes": ["Charges from +1 to −1 were calculated, in a supercell of 80 atoms whose images lie 10.3 Å apart. There, at one mean-value k-point, away from Γ, VASP relaxed 13 defect structures with PBEsol, and then, with r²SCAN, the best at each charge that the defect held. A relaxation stops, often at its first step in the second functional, once it is predicted to gain under 4 meV more in the first or 8 meV in the second, and that gain is counted. One that runs out of steps may have up to 50 meV left. The size correction (after Kumagai and Oba) uses a static permittivity of 12 to 55 by axis. Of three sites it is on the one that is lowest at a charge of +1, by 0.19 and 0.31 eV in PBEsol. Its other charges were started only there, and on another site its levels may differ.", "Aligned by the mean electrostatic potential, HSE06's valence-band top lies 0.76 eV below r²SCAN's, and its conduction-band bottom 0.31 eV above r²SCAN's, whose gap is 4.47 eV with the supercell's settings. These values leave out spin–orbit coupling, which narrows the ground state's gap by 0.05 eV. Unless it is said below, a deep level stays put while those edges move, so its depth changes by that edge's shift.", "At the level (+1/0) the electron is localised on a single Ta (one with 1 F and 5 O neighbours). Its energy is taken from the orbital that it fills, in the distorted cell with that orbital empty, since r²SCAN would spread it out, and moves with the conduction-band bottom from r²SCAN to HSE06. It isn't known whether the defect can turn negative, since no starting structure put a second electron into the first one's distortion.", "At a charge of +1, it has 2 Ta at 2.14 Å and 1 Ca at 2.32 Å, where O had 2 Ta at 1.96 Å and 1 Ca at 2.31 Å. At a charge of 0 the defect has the localised electron. 77% of its orbital is on one Ta. The Ta's 5 bonds to O, of 1.86 to 2.01 Å, lengthen by between 0.01 and 0.12 Å, and its bond to F, of 2.14 Å, hardly changes. Farther out, one Ca at 3.54 Å moves most, by 0.44 Å.", "At a charge of −1 it or the atoms near it can rearrange, but the best such structure that was found misses being stable by 0.47 eV where it comes nearest: it has 2 Ta at 2.08 to 2.11 Å and 1 Ca at 2.16 Å, where O had 2 Ta at 1.96 Å and 1 Ca at 2.31 Å, and lies 0.6 Å off the site, and one Ca atom has moved 0.7 Å off its site.", "These energies put the crystal 7 meV per atom above its competing phases of other formulas, which is within the functional's error, so it is taken as level with them, which narrows the chemical potentials' range or fixes them.", "At a charge of 0 the defect can capture a hole from the valence-band top, which frees 4.72 eV. The atoms then move, by 4.3 amu^½ Å in mass-weighted distance, and give 1.19 eV to phonons, so the emission peaks at 3.54 eV. Of that relaxation, 0.42 eV is the correction for the cell's size, mostly for the ions' polarisation beyond it. The motion and its forces are only those within the cell. By the forces that set off that motion, the phonons' mean energy is 80 meV, and so the Huang–Rhys factor is 15. That makes the band 0.73 eV wide at half its height in the cold, and 0.76 eV at 300 K. The two states' parabolas cross 2.6 eV up, which is the classical barrier to capture without light. Any error in HSE06's gap passes into these energies. Stiff modes rule the phonons' mean energy, and far softer ones the atoms' motion, so that Huang–Rhys factor can't be trusted. The hole is taken from its band's edge, though by this method it first traps itself in this crystal, by 1.01 eV, which would lower the zero-phonon line by as much. In our tests in GaN, this method's emission peaks were 0.15 to 0.9 eV too low.", "By this method an electron also traps itself in the perfect crystal, by 0.36 eV, so no more than the rest of its depth binds it to the defect.", "F₂ and O₂ are taken as no richer than at 1000 K and 1 bar, and all else is at 0 K. With the Fermi level less than 3.56 eV above the valence-band top its energy is below zero, so it would form until it had pushed the Fermi level back."], "on_the_method": {"known_error": "Twenty donors' levels were 0.15 eV from measured ones on average, but the seven deeper than 0.1 eV were 0.4 off and the worst 1.4; formation energies were 0.5 eV off for Schottky and Frenkel pairs, nearly all in halides, and a like calculation of neutral oxygen vacancies was 0.8 eV off."}}, "run_times": {"this_property": ["Our DFT code, r²SCAN single point (16 atoms, 48 k-points): 11 s on 4 vCPUs (Intel Xeon Platinum 8488C).", "Our DFT code, HSE06 single point with band energies (16 atoms, 30 k-points, bands at 2 k-points): 37 s on 16 vCPUs (AMD EPYC).", "Our DFT code, r²SCAN single point with band energies (16 atoms, 96 k-points, bands at 4 k-points): 16 s on 4 vCPUs (AMD EPYC).", "Our DFT code, r²SCAN DFPT Γ-point phonons, permittivity and Born charges with their ground state (16 atoms, 48 k-points, further k-points of its own for the field's response): 32 s on 16 vCPUs (AMD EPYC).", "pydefect, finite-size charge corrections, 15 runs: 3 s each on 4 vCPUs (AMD EPYC), summing to 45 s.", "Its runs, timed or not, include those on the perfect crystal, and any on an element, but not those behind its hull of competing phases."]}}